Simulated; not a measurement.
{"formula": "NbVNiPt", "space_group": "Pmmm", "property": "Bader charges", "method": {"name": "r²SCAN, with Bader's analysis of the density", "program": "our DFT code", "known_error": "In our tests on over 100 crystals, our DFT code's and VASP's mean charges of an element differed by 0.01 e in the median, and by about 0.3 e at most, in perchlorates, where our DFT code's match a calculation with all the electrons."}, "notes": ["A Bader charge is not an oxidation state: in a salt it's usually smaller, and in an alloy it also counts how the atoms share the space.", "Our own script averages the atoms' charges, and gives any maximum of the density on a bond between two like atoms of a non-metal or metalloid to those atoms.", "Electrons between the atoms, as in an electride, count as an atom's unless the density has a maximum there.", "The values leave out spin–orbit coupling."], "values": {"mean_charges_e": {"Nb": 0.99, "V": 0.91, "Ni": -0.41, "Pt": -1.49}, "mean_basin_volumes_Å3": {"Nb": 13.4, "V": 10.2, "Ni": 12.6, "Pt": 19.8}}, "structure": {"cell": {"a": 3.682, "b": 3.846, "c": 3.954}, "sites": [["Nb", "1a", 0, 0, 0], ["V", "1f", 0.5, 0.5, 0], ["Ni", "1d", 0.5, 0, 0.5], ["Pt", "1g", 0, 0.5, 0.5]], "relaxed_in": "r²SCAN", "starting_structure": "a calculated one from the Alexandria database"}, "ground_state": {"method": "r²SCAN", "program": "our DFT code", "energy_above_hull_meV_per_atom": 73, "magnetic_order": "none"}, "run_times": {"this_property": ["Our DFT code, r²SCAN single point with Bader charges (4 atoms, 3,744 k-points): 47 s on 4 vCPUs (Intel Xeon)."]}}